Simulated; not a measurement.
{"formula": "AgRuF6", "space_group": "R-3", "property": "infrared spectrum", "method": {"name": "r²SCAN, from the harmonic vibrations at Γ and the Born charges, with those charges from Berry phases, and with the electronic permittivity in HSE06", "program": "dft", "known_error": "In our tests of r²SCAN on 200 measured infrared and Raman lines of 41 crystals, half of the frequencies were within 1.6% and nine in ten within 7%, soft ones worst, but no intensity was compared with a measurement; none of those tests was on a magnet."}, "notes": ["In our tests HSE06's electronic permittivity was 5% below the measured one in MnO, and 7 to 25% below PBEsol+U's in four oxides.", "By symmetry, the optical modes are 3Ag + 3Eg, seen in Raman spectra alone; and 4Au + 4Eu, seen in infrared spectra alone.", "Only a few kinds of bond are examined in naming a mode's motion, so it may also stretch others.", "The magnetic order has less symmetry than the atoms, and the modes are averaged over its domains, so any splitting that it causes is left out.", "The lines are at their harmonic, transverse frequencies. Stability away from Γ wasn't calculated. Intensities are areas, averaged over directions and for a mole of the formula as it's written. A relative one has the largest as 100, and is null where symmetry forbids the line. Brackets give the direction of the field that is absorbed. Only the main shares of the kinetic energy are given.", "The remaining notes are on the crystal's structure and ground state.", "r²SCAN can choose the wrong magnetic order, or give one to a crystal that really has none."], "caution": "The crystal's structure or ground state is in some doubt; see the notes after the results.", "structure": {"cell": {"a": 5.192, "c": 15.069}, "sites": [["Ag", "3a", 0, 0, 0], ["Ru", "3b", 0, 0, 0.5], ["F", "18f", 0.0174, 0.3022, 0.4274]], "relaxed_in": "r²SCAN", "starting_structure": "a calculated one from the Alexandria database"}, "values": {"infrared_active_lines": 8, "strongest_line_cm-1": 606, "its_intensity_km_per_mol": 1442, "total_intensity_km_per_mol": 2443, "highest_polar_longitudinal_frequency_cm-1": 696, "lines": [{"frequency_cm-1": 84, "symmetry": "Eg", "relative_intensity": null, "raman_active": true, "kinetic_energy": "F 100%", "motion": "turns RuF₆ groups"}, {"frequency_cm-1": 101, "symmetry": "Eu (⊥ c)", "relative_intensity": 2, "raman_active": false, "kinetic_energy": "Ag 62%, F 23%"}, {"frequency_cm-1": 104, "symmetry": "Au (∥ c)", "relative_intensity": 1, "raman_active": false, "kinetic_energy": "Ag 59%, F 31%"}, {"frequency_cm-1": 138, "symmetry": "Ag", "relative_intensity": null, "raman_active": true, "kinetic_energy": "F 100%", "motion": "turns RuF₆ groups"}, {"frequency_cm-1": 196, "symmetry": "Eu (⊥ c)", "relative_intensity": 0, "raman_active": false, "kinetic_energy": "F 92%", "motion": "bends RuF₆ groups"}, {"frequency_cm-1": 247, "symmetry": "Au (∥ c)", "relative_intensity": 0, "raman_active": false, "kinetic_energy": "F 91%", "motion": "bends RuF₆ groups"}, {"frequency_cm-1": 255, "symmetry": "Ag", "relative_intensity": null, "raman_active": true, "kinetic_energy": "F 100%", "motion": "bends RuF₆ groups"}, {"frequency_cm-1": 256, "symmetry": "Eg", "relative_intensity": null, "raman_active": true, "kinetic_energy": "F 100%", "motion": "bends RuF₆ groups"}, {"frequency_cm-1": 266, "symmetry": "Au (∥ c)", "relative_intensity": 3, "raman_active": false, "kinetic_energy": "F 72%, Ru 28%", "motion": "bends RuF₆ groups"}, {"frequency_cm-1": 293, "symmetry": "Eu (⊥ c)", "relative_intensity": 8, "raman_active": false, "kinetic_energy": "F 77%, Ru 21%", "motion": "bends RuF₆ groups"}, {"frequency_cm-1": 551, "symmetry": "Eg", "relative_intensity": null, "raman_active": true, "kinetic_energy": "F 100%", "motion": "stretches Ru–F antisymmetrically"}, {"frequency_cm-1": 606, "symmetry": "Eu (⊥ c)", "relative_intensity": 100, "raman_active": false, "kinetic_energy": "F 72%, Ru 28%", "motion": "stretches Ru–F antisymmetrically"}, {"frequency_cm-1": 608, "symmetry": "Ag", "relative_intensity": null, "raman_active": true, "kinetic_energy": "F 100%", "motion": "stretches Ru–F symmetrically"}, {"frequency_cm-1": 624, "symmetry": "Au (∥ c)", "relative_intensity": 54, "raman_active": false, "kinetic_energy": "F 71%, Ru 29%", "motion": "stretches Ru–F antisymmetrically"}]}, "ground_state": {"method": "r²SCAN", "program": "dft", "energy_above_hull_meV_per_atom": 0, "magnetic_order": "antiferromagnetic"}, "notes_on_the_results": {"notes": ["The Born charges, as means over directions and each element's atoms, are 1.11 for Ag, 5.25 for Ru and −1.06 for F. A line's dipole needn't follow from the mean Born charges, since their principal values run from −2.17 to −0.46 for F.", "The remaining notes are on the crystal's structure and ground state.", "Without a U, the gap in r²SCAN of a compound with moments on an open d shell can be several times too narrow.", "The ground state leaves out spin–orbit coupling, which is strong on Ru, and can change or remove the moments, and with them the order and any gap."]}, "run_times": {"this_property": ["r²SCAN finite-difference Γ-point phonons with their ground state (16 atoms, 108 k-points, spin-polarised): 14 min on 16 vCPUs (Intel Xeon).", "r²SCAN single point with Berry-phase polarisation, 25 runs (16 atoms, 245 k-points, spin-polarised): 25 s to 1.7 min each on 16 vCPUs, summing to 21 min.", "HSE06 single point (16 atoms, 48 k-points, spin-polarised): 61 s on 16 vCPUs (Intel Xeon).", "HSE06 DFPT permittivity and Born charges with their ground state (16 atoms, 48 k-points, further k-points of its own for the field's response, spin-polarised): 11 min on 32 vCPUs (AMD EPYC).", "Together these used 15 vCPU-hours."]}}